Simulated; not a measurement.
{"formula": "GeS2", "space_group": "P2_1/c", "property": "the gap, split-off energies, and Rashba and valley splittings of an insulator", "method": {"name": "a study of the band edges with spin–orbit coupling, starting from the crystal as relaxed in r²SCAN+rVV10", "program": "dft", "settings": {"functional": "r2SCAN"}, "run_in": "r²SCAN with spin–orbit coupling", "as_run": ["The DFT code calculated the crystal again in r²SCAN with spin–orbit coupling, self-consistently and with no atom moved."], "in_general": "The DFT code finds the band edges self-consistently with spin–orbit coupling, on the ground state's structure. A Rashba or other linear coefficient is half the slope at which the spins' branches part, from where time reversal joins them. In r²SCAN, split-off energies lie typically 5% under the measurements in Carrier and Wei (arXiv:cond-mat/0403409). One giant Rashba splitting matches Sakano's photoemission (arXiv:1205.3005). The gaps are too narrow. The DFT code gives the levels and spins. Our own scripts take their differences and slopes, and take the crystal field out of a split-off energy by Hopfield's model."}, "notes": ["The DFT code calculated the crystal again in r²SCAN with spin–orbit coupling, self-consistently and with no atom moved.", "The crystal has an inversion, which with time reversal keeps every level twofold, so no band's spins are split."], "structure": {"cell": {"a": 6.719, "b": 16.122, "c": 11.445, "beta": 90.79}, "sites": [["Ge", "4e", 0.1576, 0.1527, 0.279], ["Ge", "4e", 0.1734, 0.6925, 0.7761], ["Ge", "4e", 0.329, 0.1516, 0.7208], ["Ge", "4e", 0.3399, 0.5026, 0.7045], ["S", "4e", 0.0731, 0.1691, 0.5998], ["S", "4e", 0.1686, 0.6772, 0.2133], ["S", "4e", 0.1763, 0.6091, 0.622], ["S", "4e", 0.2213, 0.0364, 0.3779], ["S", "4e", 0.2727, 0.1129, 0.1053], ["S", "4e", 0.3293, 0.2442, 0.8633], ["S", "4e", 0.3332, 0.0257, 0.8006], ["S", "4e", 0.4202, 0.6677, 0.9019]], "relaxed_in": "r²SCAN+rVV10", "starting_structure": "a measured one from the Crystallography Open Database"}, "values": {"band_gap_with_spin–orbit_coupling_in_r²SCAN_in_eV": 2.73, "split-off_energy_of_the_valence_edge_in_r²SCAN_in_eV": null, "spin_splitting_at_the_valence_edge_in_r²SCAN_in_meV": 0, "linear_coefficient_of_the_valence_edge's_spin_splitting_in_r²SCAN_in_eV_Å": 0, "share_of_Rashba's_pattern_in_the_valence_edge's_spins_in_r²SCAN_in_%": 0, "share_of_the_valence_edge's_spins_on_one_axis_in_r²SCAN_in_%": null, "overall_share_of_the_valence_edge's_spins_on_one_axis_in_r²SCAN_in_%": null, "split-off_energy_of_the_conduction_edge_in_r²SCAN_in_eV": null, "spin_splitting_at_the_conduction_edge_in_r²SCAN_in_meV": 0, "linear_coefficient_of_the_conduction_edge's_spin_splitting_in_r²SCAN_in_eV_Å": 0, "share_of_Rashba's_pattern_in_the_conduction_edge's_spins_in_r²SCAN_in_%": 0, "share_of_the_conduction_edge's_spins_on_one_axis_in_r²SCAN_in_%": null, "overall_share_of_the_conduction_edge's_spins_on_one_axis_in_r²SCAN_in_%": null, "valley_splitting_of_the_valence_edge_in_r²SCAN_in_meV": 0}, "notes_on_the_results": {"notes": ["Band gap with the coupling: 2.73 eV, indirect, from a point near k = (0, 0, 0.17) to Γ, against 2.74 eV without it. At the valence edge's k-point the direct gap is only 4.7 meV wider. Here k is in the reciprocal axes of the conventional cell.", "Without the coupling, neither edge is a threefold level that lies clear of the other bands, so no split-off energy is given."]}, "run_times": {"this_calculation": ["r²SCAN single point, 2 runs (48 atoms): 10 s (8 k-points) and 20 s (36 k-points) on 16 vCPUs (AMD EPYC).", "r²SCAN single point with band energies, 2 runs (48 atoms, 8 k-points): 15 s (bands at 15 k-points) and 27 s (bands at 37 k-points) on 16 vCPUs (AMD EPYC).", "r²SCAN+SOC single point with band energies (48 atoms, 8 k-points, with a search for the band edges over many further k-points): 43 s on 16 vCPUs (AMD EPYC).", "Together these used 31 vCPU-minutes."]}}